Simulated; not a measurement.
{"formula": "RaMn2Sb2", "space_group": "I4/mmm", "property": "magnetic ordering temperature, exchange couplings and magnons", "method": {"name": "r²SCAN linear response, with a classical Monte Carlo", "program": "The DFT code and UppASD 6.0.2"}, "notes": ["The spins are turned slightly, with all the electrons free to relax, and the energy is mapped on E = −Σ J e·e over pairs of unit vectors, so a positive J favours parallel spins.", "The magnons are from linear spin-wave theory without anisotropy.", "The Curie–Weiss temperature is much rougher than an ordering temperature, and can have the wrong sign where couplings compete.", "A coupling's neighbours are the number of such pairs that an atom of its first site has, on average.", "With the same couplings, quantum spins S would have mean-field and Curie–Weiss temperatures (S + 1)/S times as large as these classical ones.", "The values leave out spin–orbit coupling.", "The remaining notes are on the crystal's structure and ground state.", "Nearly all the compounds of Ra from which the hull is built are copies of like elements' compounds, so a missing competing phase is likelier than usual.", "Without a U, the gap in r²SCAN+rVV10 of a compound with moments on an open d shell can be several times too narrow.", "r²SCAN+rVV10 can choose the wrong magnetic order, or give one to a crystal that really has none."], "caution": "Some of these results are doubtful; see the notes after them.", "structure": {"cell": {"a": 4.445, "c": 14.51}, "sites": [["Ra", "2a", 0, 0, 0], ["Mn", "4d", 0, 0.5, 0.25], ["Sb", "4e", 0, 0, 0.361]], "relaxed_in": "r²SCAN+rVV10", "starting_structure": "a guess, made by putting other elements into another crystal's structure, with its cell estimated from like compounds, by learned potentials and a fit to DFT's volumes"}, "values": {"neel_temperature_K": 329, "mean_field_temperature_K": 747, "curie_weiss_temperature_K": -1720, "model_keeps_the_order": true, "magnon_bandwidth_meV": 84, "fastest_magnon_speed_km_per_s": 29, "slowest_magnon_speed_km_per_s": 23, "mean_spins_with_what_they_induce_μB": {"Mn": 4.62}, "chief_couplings": [{"pair": "Mn–Mn", "distance_Å": 3.14, "neighbours": 4, "spins": "opposed", "J_meV": -71.6}, {"pair": "Mn–Mn", "distance_Å": 4.44, "neighbours": 4, "spins": "parallel", "J_meV": -26.5}, {"pair": "Mn–Mn", "distance_Å": 7.25, "neighbours": 2, "spins": "opposed", "J_meV": -10.5}, {"pair": "Mn–Mn", "distance_Å": 7.91, "neighbours": 8, "spins": "parallel", "J_meV": -2.7}]}, "ground_state": {"method": "r²SCAN+rVV10", "program": "dft", "energy_above_hull_meV_per_atom": 0, "magnetic_order": "antiferromagnetic"}, "notes_on_the_results": {"notes": ["In this calculation it is an insulator.", "All of one atom's couplings add up to: Mn +193 meV. In such a sum each counts as positive where it favours this order. The model fades them out between 7 and 14 Å, and each sum is of the faded ones, though the chief couplings are given whole. In the model, parallel spins lie 319 meV per spin above this order, with the structure held.", "In the model this order is stable against every small turn, so no spiral, canting or other order lies lower.", "Couplings that oppose this order cancel 40% of those that favour it. The Monte Carlo's figure is sensitive to errors in that share.", "The response is on a k-mesh of 243 points, with a smearing of 0.05 eV.", "For Cr, Mn, Fe and Ni, r²SCAN's couplings are usually too strong (judging by Alaei et al., arXiv:2504.15764). Classical spins order too low, which partly hides that in the temperature."]}, "run_times": {"this_property": ["r²SCAN single point (5 atoms, 100 k-points, spin-polarised, light settings): 25 s on 4 vCPUs (Intel Xeon).", "r²SCAN single point with exchange couplings (5 atoms, 243 k-points, spin-polarised): 10 min on 4 vCPUs (Intel Xeon).", "UppASD, classical Heisenberg Monte Carlo temperature scan with the model's ground state and spin waves (2 spins and 150 couplings per cell, supercells of some thousands of spins): 2.5 min on 2 vCPUs (AMD EPYC).", "Together these used 47 vCPU-minutes."]}}